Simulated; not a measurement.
{"formula": "ZrRhPdGa", "space_group": "I-4m2", "property": "relaxed structure and formation energy", "method": {"name": "r²SCAN", "program": "dft", "known_error": "On alloys and other crystals with few anions or none in our tests, it missed measured formation enthalpies by 0.05 eV per atom and volumes by 1.5% on average. Its competing phases and elements may have used any of our builds. Put on one zero, their energies agreed within 0.13 meV per atom in nine of ten, but about one magnetic run in fifty ended in another state."}, "notes": ["A learned potential took the relaxation's first steps, and DFT finished it. No distortion of lower symmetry was looked for, except any that an order of spins or orbitals brings, so the crystal may be unstable against one.", "The hull is built from a list of measured and predicted phases of these elements, in the same method. Most of those were relaxed by a learned potential and then loosely by DFT, which in a few left the potential's cell as it was.", "In our tests the cohesive energies of 22 transition metals missed by 0.4 eV per atom on average, and a compound carries its elements' errors in proportion.", "The states at the Fermi level are averaged over about 0.1 eV.", "Our list of phases has no other structure of this formula, so none was compared."], "structure": {"cell": {"a": 4.103, "c": 7.54}, "sites": [["Zr", "2a", 0, 0, 0], ["Rh", "2c", 0, 0.5, 0.25], ["Pd", "2d", 0, 0.5, 0.75], ["Ga", "2b", 0, 0, 0.5]], "relaxed_in": "r²SCAN", "before_relaxation": {"source": "a calculated one from the Alexandria database", "space_group": "I-4m2", "cell": {"a": 4.133, "c": 7.616}, "sites": [["Zr", "2a", 0, 0, 0], ["Rh", "2c", 0, 0.5, 0.25], ["Pd", "2d", 0, 0.5, 0.75], ["Ga", "2b", 0, 0, 0.5]]}}, "values": {"formation_energy_eV_per_atom": -0.832, "energy_above_hull_meV_per_atom": 40, "cohesive_energy_eV_per_atom": 5.35, "band_gap_eV": 0.0, "states_at_fermi_level_per_eV_per_atom": 0.15, "unenhanced_sommerfeld_coefficient_mJ_per_K2_per_mol_of_atoms": 0.34, "density_g_per_cm3": 9.69, "volume_Å3_per_atom": 15.86, "magnetic_order": "none", "dimensions_of_bonding": 3, "is_polar": false, "nearest_neighbours_Å": {"Rh–Ga": 2.79, "Zr–Pd": 2.79, "Zr–Rh": 2.79}, "neighbours": {"Zr": "4 Rh at 2.79 Å, 4 Pd at 2.79 Å and 4 Ga at 2.90 Å [cuboctahedron]", "Rh": "4 Zr at 2.79 Å, 4 Ga at 2.79 Å and 4 Pd at 2.90 Å [cuboctahedron]", "Pd": "4 Zr at 2.79 Å, 4 Ga at 2.79 Å and 4 Rh at 2.90 Å [cuboctahedron]", "Ga": "4 Rh at 2.79 Å, 4 Pd at 2.79 Å and 4 Zr at 2.90 Å [cuboctahedron]"}, "lowest_mixture_of_other_formulas": [{"formula": "Rh2ZrGa", "space_group": "I4/mmm", "share_of_atoms": 0.5, "formation_energy_eV_per_atom": -0.945, "structure_is_from": "OQMD"}, {"formula": "ZrPdGa", "space_group": "P2_1/m", "share_of_atoms": 0.25, "formation_energy_eV_per_atom": -0.814, "structure_is_by_analogy": true}, {"formula": "ZrPd3", "space_group": "P6_3/mmc", "share_of_atoms": 0.167, "formation_energy_eV_per_atom": -0.847, "structure_is_from": "the Materials Project"}, {"formula": "PdGa", "space_group": "P2_13", "share_of_atoms": 0.083, "formation_energy_eV_per_atom": -0.656, "structure_is_from": "the Materials Project"}], "energy_above_that_mixture_meV_per_atom": 40}, "notes_on_the_results": {"notes": ["The formation energy is relative to ω-Zr (lower in r²SCAN than its usual form), fcc Rh, fcc Pd (ferromagnetic in r²SCAN, unlike the real metal; the moments lower that metal by about 10 meV per Pd atom) and α-Ga.", "No lower state came from starting with parallel or opposed spins.", "It has no gap, as the valence and conduction bands overlap, by at least 0.59 eV."]}, "run_times": {"relaxation_and_ground_state": ["The learned potential PET-MAD, first guess at the structure, which DFT may not use (4 atoms): 14 s on 4 vCPUs (AMD EPYC).", "r²SCAN single point, 7 runs: from 6 s (4 atoms, 600 k-points, light settings) to 22 s (8 atoms, 300 k-points, spin-polarised, light settings) on 4 vCPUs, summing to 85 s.", "r²SCAN single point (8 atoms, 300 k-points, spin-polarised, light settings): 11 s on 16 vCPUs (AMD EPYC).", "r²SCAN relaxation (4 atoms, 600 k-points, 5 steps): 19 s on 4 vCPUs (Intel Xeon).", "r²SCAN relaxation (4 atoms, 3,456 k-points, 5 steps): 16 s on 16 vCPUs (AMD EPYC).", "r²SCAN single point with band energies, 2 runs (4 atoms, 800 k-points): 8 s (bands at 14 k-points) and 22 s (bands at 301 k-points) on 4 vCPUs (AMD EPYC).", "r²SCAN single point with band energies (4 atoms, 800 k-points, bands at 917 k-points): 12 s on 16 vCPUs (AMD EPYC).", "Together these used 20 vCPU-minutes."]}}